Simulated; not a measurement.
{"formula": "BaAgGa2", "space_group": "R-3m", "property": "orbital make-up of the electronic states", "method": {"name": "r²SCAN, with Löwdin's projections of the states", "program": "our DFT code", "known_error": "In our tests on 61 crystals, our DFT code and VASP agreed within 0.05 eV on a centre and 1 point on a share nine times in ten, but another choice of orbitals often changes a share by 10 to 60% of itself, and typically moves a centre by 0.1 eV, or by 0.3 for an early metal's d and 0.7 for a metal's p."}, "notes": ["Our DFT code projects the states on free atoms' orbitals, made orthogonal by Löwdin's method, and our own script averages over energy, so counts and shares are approximate.", "A shell's centre is the mean energy of the middle 80% of its filled states, over all its element's atoms, and its marks are the means around their 10% and 90% points. Its count includes its share of the bonds, so a formally empty shell has one too.", "Energies are from the Fermi level, and states are counted down to −12 eV, or −17 for Ba 5p, Ga 4s and Ga 4p. A shell may have gaps between its marks, so its centre is a mean and needn't be a level. Weight in a distant band can pull a mark far out, and the centre too.", "Densities of states are of both spins, and are converged to about 5%, except beside narrow peaks and in dips. Those at the Fermi level are averaged over about 0.1 eV, so beside a steep edge they take in its tail.", "The rest of the states lies in shells that aren't named, such as most elements' outer s, or in no orbital, as between the atoms. Most metals' empty p shells aren't projected on, so their neighbours' counts and shares take in part of that weight.", "The empty d shell of Ba is projected on for the shares, and not for the counts.", "The d shell of Ba is wide enough to take in part of the neighbours' states, so its weight at the Fermi level can be too high.", "These states are calculated without spin–orbit coupling, which would split Ba 5p."], "structure": {"cell": {"a": 4.471, "c": 18.124}, "sites": [["Ba", "3a", 0, 0, 0], ["Ag", "3b", 0, 0, 0.5], ["Ga", "6c", 0, 0, 0.2048]], "relaxed_in": "r²SCAN", "starting_structure": "a calculated one from the Alexandria database"}, "values": {"filled_shells": {"Ba 5p": {"electrons_per_atom": 5.9, "centre_eV": -13.75, "lower_mark_eV": -13.9, "upper_mark_eV": -13.5}, "Ag 4d": {"electrons_per_atom": 9.7, "centre_eV": -5.21, "lower_mark_eV": -6.2, "upper_mark_eV": -4.4}, "Ga 4s": {"electrons_per_atom": 1.4, "centre_eV": -5.78, "lower_mark_eV": -8.4, "upper_mark_eV": -1.8}, "Ga 4p": {"electrons_per_atom": 2.5, "centre_eV": -2.23, "lower_mark_eV": -7.2, "upper_mark_eV": -0.2}}, "states_at_the_fermi_level_per_eV_per_atom": 0.67, "mean_states_per_eV_per_atom_in_ranges_from_the_fermi_level": {"−1.5 to 0 eV": 0.57, "−0.3 to 0 eV": 0.81, "0 to 0.3 eV": 0.49, "0 to 1.5 eV": 0.4}, "shares_at_the_fermi_level_percent": {"Ga 4p": 56, "Ba 5d": 28, "Ga 4s": 5, "Ag 4d": 3, "the rest": 8}, "states_at_the_fermi_level_per_eV_per_atom_of_its_element": {"Ba 5d": 0.75, "Ag 4d": 0.089, "Ga 4s": 0.066, "Ga 4p": 0.75}}, "ground_state": {"method": "r²SCAN", "program": "our DFT code", "energy_above_hull_meV_per_atom": 85, "magnetic_order": "none"}, "notes_on_the_results": {"notes": ["Within 1.5 eV of the Fermi level the density of states, per eV and atom and averaged over about 0.1 eV, is highest (0.85) at −0.15 eV. It stays above half of that from −1.23 to +0.23 eV. Within 1.5 eV of the Fermi level it is lowest (0.21) at the lower end of that range."]}, "run_times": {"this_property": ["Our DFT code, r²SCAN single point with density of states, 2 runs (4 atoms, 9×9×9 k-mesh, 17×17×17 k-mesh for the density of states): 10 to 12 s each on 16 vCPUs (AMD EPYC).", "Of these, the runs added for the analysis of the shells (methods run: r²SCAN) used 3.2 vCPU-minutes.", "Of these, the runs added for the analysis of the Fermi level (methods run: r²SCAN) used 2.7 vCPU-minutes.", "A calculation may also rest on runs that weren't added for it."]}}